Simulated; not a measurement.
{"formula": "HfP2S6", "space_group": "P4_2/m", "property": "refractive index and optical absorption", "method": {"name": "r²SCAN by independent particles, moved to HSE06's gap, without excitons, local fields, phonons or spin–orbit coupling", "program": "dft", "known_error": "In our tests on 54 crystals with direct gaps over 1.2 eV, it missed the refractive index measured below the gap by 3% on average, while Abbe numbers were about a quarter too high, and absorption near the edge was often only half the measured."}, "notes": ["The onsets share the error of HSE06's gap. In our tests on 150 semiconductors to which it gave 1 to 4 eV, HSE06 missed the measured gap by 0.3 eV on average, and was up to about 1 eV too narrow in ionic ones.", "Coordinates of k are in the reciprocal axes of the conventional cell.", "The remaining notes are on the crystal's structure and ground state.", "The gap in r²SCAN is typically 20 to 30% too narrow, by our tests."], "caution": "The crystal's structure or ground state is in some doubt; see the notes after the results.", "structure": {"cell": {"a": 6.779, "c": 9.53}, "sites": [["Hf", "2e", 0, 0, 0.25], ["P", "4j", 0.0545, 0.3421, 0], ["S", "4j", 0.1816, 0.8424, 0], ["S", "8k", 0.2057, 0.3045, 0.1798]], "relaxed_in": "r²SCAN", "starting_structure": "a guess, made by putting other elements into another crystal's structure, and relaxing or resizing it with learned potentials"}, "values": {"refractive_index_at_long_wavelengths": 2.41, "electronic_permittivity": 5.79, "refractive_index_at_589_nm": 2.56, "refractive_index_at_589_nm_by_polarisation": {"across c": 2.48, "along c": 2.72}, "birefringence_at_long_wavelengths": 0.213, "birefringence_at_589_nm": 0.245, "abbe_number": 11, "onset_of_direct_absorption_at_1_per_μm_eV": 3.09, "onset_above_band_gap_eV": 0.37, "onset_of_direct_absorption_at_10_per_μm_eV": 3.27, "direct_absorption_at_589_nm_per_μm": 0, "efficiency_of_an_ideal_solar_cell_0.5_μm_thick_by_direct_absorption_percent": 3.1}, "ground_state": {"method": "r²SCAN", "program": "dft", "energy_above_hull_meV_per_atom": 25, "magnetic_order": "none"}, "notes_on_the_results": {"notes": ["Every transition is moved up by 0.62 eV, which makes the least direct gap 3.07 eV, as in HSE06. The band gap in HSE06 is 2.72 eV, and without phonons nothing is absorbed between the two.", "The transition across r²SCAN's least direct gap, at a point near k = (0.28, 0.06, 0), is weak: its Kane energy 2|p|²/m is 0.24 eV, as a mean over polarisations (0.00 across c and 0.71 along c). The first transition at that point whose mean Kane energy is 1 eV or more lies 1.70 eV higher.", "The polarisations' onsets lie close together: their spread, from where one reaches 1 per μm to where all do, is 0.04 eV.", "Up to 10 eV, the mean ε₂, smoothed by 0.1 eV, has peaks of 5.6 at 4.2 eV and 8.1 at 5.9 eV.", "Sunlight (AM1.5G) offers 3.8 mA/cm² above the band gap of 2.72 eV, of which a film 500 nm thick on a mirror, with no reflection at its front, absorbs 1.4 by direct transitions. With only the radiative loss of a perfect absorber with that gap, a film's efficiency would be 3.1%. With so indirect a gap a real film also absorbs with a phonon's help, as silicon does, and could be far more efficient.", "The remaining notes are on the crystal's structure and ground state.", "The crystal lies 25 meV per atom above another structure of this formula, one from the Materials Project in space group Fdd2."]}, "run_times": {"this_property": ["HSE06 single point with band energies (18 atoms, 32 k-points, bands at 2 k-points): 25 s on 16 vCPUs (AMD EPYC).", "r²SCAN single point with independent-particle optics (18 atoms, 36 k-points, 18-point k-mesh for the optics, 163 bands, k·p interpolation between the k-points): 63 s on 4 vCPUs (AMD EPYC).", "r²SCAN single point with independent-particle optics (18 atoms, 36 k-points, 1 k-point for the optics, 42 empty bands): 21 s on 4 vCPUs (AMD EPYC).", "Together these used 12 vCPU-minutes."]}}